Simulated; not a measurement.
{"formula": "CH3NH3C4H5O6", "space_group": "P1", "property": "band gap", "method": {"name": "HSE06, without phonons or spin–orbit coupling, but for the values that name the coupling", "program": "dft"}, "notes": ["HSE06's band edges were sought on its k-mesh, at points where the ground state's bands lie at or near their edges, and where its own levels pointed to a narrower gap. So a place that symmetry doesn't fix is usually taken from those bands, and is only rough.", "Coordinates of k are in the reciprocal axes of the conventional cell."], "values": {"band_gap_eV": 6.1, "gap_type": "indirect", "valence_top_at": "zone-boundary point k = (0, 0.5, 0.5)", "conduction_bottom_at": "zone-boundary point k = (0.5, 0, 0)", "least_direct_gap_eV": 6.3, "least_direct_gap_at": "near k = (−0.14, 0.3, 0.04)", "band_gap_with_spin_orbit_eV": 6.1}, "structure": {"cell": {"a": 5.053, "b": 5.236, "c": 7.504, "alpha": 77.91, "beta": 82.51, "gamma": 77.64}, "sites": [["C", "1a", 0, 0, 0], ["C", "1a", 0.0387, 0.2408, 0.2441], ["C", "1a", 0.0949, 0.9665, 0.1882], ["C", "1a", 0.1296, 0.2009, 0.436], ["C", "1a", 0.4743, 0.549, 0.7515], ["H", "1a", 0.0512, 0.1708, 0.7405], ["H", "1a", 0.1684, 0.3622, 0.1509], ["H", "1a", 0.3159, 0.8908, 0.18], ["H", "1a", 0.2869, 0.6543, 0.8129], ["H", "1a", 0.4325, 0.4664, 0.6391], ["H", "1a", 0.5684, 0.3884, 0.8543], ["H", "1a", 0.5597, 0.9082, 0.5982], ["H", "1a", 0.6446, 0.2713, 0.3131], ["H", "1a", 0.7298, 0.7995, 0.7857], ["H", "1a", 0.8211, 0.6564, 0.6002], ["H", "1a", 0.8466, 0.7146, 0.2527], ["O", "1a", 0.1262, 0.1495, 0.8712], ["O", "1a", 0.3808, 0.1458, 0.4502], ["O", "1a", 0.7673, 0.3709, 0.2267], ["O", "1a", 0.8193, 0.8881, 0.9789], ["O", "1a", 0.9576, 0.7914, 0.3171], ["O", "1a", 0.9479, 0.2171, 0.5683], ["N", "1a", 0.6599, 0.7385, 0.6809]], "relaxed_in": "r²SCAN+rVV10", "starting_structure": "a measured one from the Crystallography Open Database"}, "ground_state": {"method": "r²SCAN+rVV10", "program": "dft", "energy_above_hull_meV_per_atom": 142, "band_gap_eV": 4.79, "magnetic_order": "none"}, "notes_on_the_results": {"notes": ["Spin–orbit coupling doesn't change the gap in r²SCAN on this structure, and so is taken not to change HSE06's."], "on_the_method": {"known_error": "In our tests on 19 crystals other than halides to which it gave over 6 eV, HSE06 missed the measured gap, mostly an edge of absorption, by 0.65 eV on average, and was usually too narrow."}}, "run_times": {"this_property": ["HSE06 single point with band energies (23 atoms, 32 k-points, bands at 5 k-points): 17 s on 16 vCPUs (AMD EPYC).", "r²SCAN single point (23 atoms, 60 k-points): 14 s on 4 vCPUs (AMD EPYC).", "r²SCAN single point (23 atoms, 224 k-points): 14 s on 16 vCPUs (AMD EPYC).", "r²SCAN single point with band energies, 2 runs (23 atoms, 60 k-points): 7 s (bands at 29 k-points) and 12 s (bands at 195 k-points) on 16 vCPUs (AMD EPYC).", "r²SCAN+SOC single point with band energies (23 atoms, 60 k-points, with a search for the band edges over many further k-points): 31 s on 16 vCPUs (AMD EPYC).", "Together these used 23 vCPU-minutes.", "Of these, the runs added for a study of the band edges with spin–orbit coupling (methods run: r²SCAN, r²SCAN+SOC) used 18 vCPU-minutes.", "A calculation may also rest on runs that weren't added for it."]}}